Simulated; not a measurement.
{"formula": "Ba10Bi3Sb3", "space_group": "P-62m", "property": "band gap and magnetic moments under pressure", "method": {"name": "r²SCAN+rVV10, from cells of slightly less and more volume with the shape and atoms relaxed, at 0 K", "program": "dft", "known_error": "In our tests of r²SCAN on nine mostly stiff crystals without moments, the gap's dE/d ln V was on average 1.0 eV from the measured one and its dE/dP 7 meV per GPa, though a soft crystal's error per GPa can be many times that, and those tests say nothing of a magnet's slopes."}, "notes": ["The slopes leave out spin–orbit coupling, which can change them.", "The remaining notes are on the crystal's structure and ground state.", "Without spin–orbit coupling, the gap in r²SCAN+rVV10 of a compound of Pb, Bi or Po can be far wider than the real one, as it is in PbTe and Bi₂Te₃.", "r²SCAN+rVV10 can choose the wrong magnetic order, or give one to a crystal that really has none."], "caution": "Some of these results are doubtful; see the notes after them.", "structure": {"cell": {"a": 10.122, "c": 7.797}, "sites": [["Ba", "3f", 0.2548, 0, 0], ["Ba", "3g", 0.7447, 0, 0.5], ["Ba", "4h", "1/3", "2/3", 0.2531], ["Bi", "3f", 0.609, 0, 0], ["Sb", "3g", 0.3903, 0, 0.5]], "relaxed_in": "r²SCAN+rVV10", "starting_structure": "a calculated one from the Alexandria database"}, "values": {"gap_slope_with_pressure_meV_per_GPa": 78.3, "gap_slope_with_log_volume_eV": -2.03, "least_direct_gap_slope_with_log_volume_eV": -0.34, "log_moment_slope_with_log_volume": 0.05, "hydrostatic_bulk_modulus_GPa": 25.9}, "ground_state": {"method": "r²SCAN+rVV10", "program": "dft", "energy_above_hull_meV_per_atom": 1, "band_gap_eV": 0.22, "band_gap_with_spin_orbit_eV": 0.22, "magnetic_order": "ferromagnetic", "kind_of_order_is_decided_in_this_method": false}, "notes_on_the_results": {"notes": ["With 1% less and more volume (steps of 0.01 in ln V), and the shape and atoms relaxed, in the same magnetic order, the pressure changes by +0.26 and −0.25 GPa, which is a bulk modulus of 25.9 GPa. Each 1% of volume changes a by 0.20% and c by 0.60%.", "The r²SCAN+rVV10 gap changes by +20 meV when squeezed and by −21 meV when stretched, so dE/d ln V is −2.03 eV and dE/dP is 78.3 meV per GPa.", "The least direct gap changes by +3 meV when squeezed and by −4 meV when stretched, so its dE/d ln V is −0.34 eV and its dE/dP is 13.0 meV per GPa.", "The integral of the spin density's size, which is 0.13 μB per atom, changes by −0.05% when squeezed and by +0.05% when stretched, so d ln m/d ln V is 0.05. The net moment doesn't change.", "A slope of under 1 eV in the volume is within the method's error, so even its sign is unsure.", "The remaining notes are on the crystal's structure and ground state.", "The magnetic order is undecided, since a rougher run with opposed spins, which are slight within the atomic spheres, ended near or below parallel spins and wasn't followed up."]}, "run_times": {"this_property": ["r²SCAN+rVV10 relaxation in a fixed cell, 5 runs (16 atoms, 80 k-points, spin-polarised): from 23 s (1 step) to 65 s (4 steps) on 16 vCPUs (AMD EPYC), summing to 3.0 min.", "r²SCAN+rVV10 single point with band energies, 3 runs (16 atoms, 80 k-points, bands at 48 k-points, spin-polarised): 44 to 68 s each on 16 vCPUs, summing to 2.7 min.", "Together these used 92 vCPU-minutes."]}}